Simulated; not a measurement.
{"formula": "KTlCdGeTe4", "space_group": "I222", "property": "band gap", "method": {"name": "HSE06, without phonons or spin–orbit coupling, but for the values that name the coupling", "program": "dft", "known_error": "In our tests on 56 compounds of Tl, Pb or Bi, HSE06 without spin–orbit coupling missed the measured gap by 0.5 eV on average, and was usually too wide."}, "notes": ["HSE06's band edges were sought on its k-mesh, at points where the ground state's bands lie at or near their edges, and where its own levels pointed to a narrower gap. So a place that symmetry doesn't fix is usually taken from those bands, and is only rough.", "The change that spin–orbit coupling makes to the gap is from HSE06 made self-consistent with it.", "In our tests on 16 gaps under 4 eV, HSE06 with the coupling was 0.2 eV narrower than measured on average, and it can be 1 eV narrower in an ionic crystal.", "Coordinates of k are in the reciprocal axes of the conventional cell."], "values": {"band_gap_eV": 1.46, "gap_type": "indirect", "valence_top_at": "near k = (0, 0.27, 0.11)", "conduction_bottom_at": "near k = (0, 0.75, 0)", "least_direct_gap_eV": 1.65, "least_direct_gap_at": "near k = (0.26, 0.5, 0.5)", "band_gap_with_spin_orbit_eV": 1.28, "least_direct_gap_with_spin_orbit_eV": 1.41}, "structure": {"cell": {"a": 7.155, "b": 8.375, "c": 8.515}, "sites": [["K", "2a", 0, 0, 0], ["Tl", "2b", 0.5, 0, 0], ["Cd", "2d", 0, 0.5, 0], ["Ge", "2c", 0, 0, 0.5], ["Te", "8k", 0.2248, 0.1738, 0.3271]], "relaxed_in": "r²SCAN+rVV10", "starting_structure": "a calculated one from the Open Quantum Materials Database"}, "ground_state": {"method": "r²SCAN+rVV10", "program": "dft", "energy_above_hull_meV_per_atom": 0, "band_gap_eV": 1.08, "band_gap_with_spin_orbit_eV": 0.93, "magnetic_order": "none"}, "run_times": {"this_property": ["HSE06 single point with band energies, 2 runs (8 atoms): 20 s (4×4×4 k-mesh, bands at 6 k-points) and 21 s (16 k-points, bands at 4 k-points) on 16 vCPUs.", "HSE06+SOC single point with band energies (8 atoms, 16 k-points, bands at 4 k-points): 2.9 min on 16 vCPUs (Intel Xeon).", "Together these used 58 vCPU-minutes."]}}